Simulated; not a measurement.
{"property": "formation energy and charge levels of a defect in a 2D semiconductor or insulator", "host": "monolayer WSe₂ (2H)", "formula": "WSe2", "defect": "F on a site of Se beside a vacancy on a site of Se in the same plane of atoms", "symbol": "F_Se–v_Se", "series": ["Atoms on a site of Se, beside a vacancy on a site of Se in the same plane of atoms, in monolayer WSe₂, with what is put in changing", "Monolayers with F on the site of an anion beside a vacancy on the site of an anion in the same plane of atoms, with the host changing"], "method": "Plane-wave PAW DFT in our DFT code, on a free-standing monolayer that repeats only in its plane, with no symmetry and no vibrations. r²SCAN+rVV10 made 76 rough relaxations in a cell of 48 sites at one k-point, from different sites, remade bonds, random moves and net spins, and from the lowest neutral shapes among 120 relaxations in the learned potential PET-MAD and in another. r²SCAN+rVV10 relaxed the lowest few at each charge in the main cell of 108 sites at Γ, and HSE06, which has no dispersion here, relaxed the lowest few of those, and each charge's shape at the next. r²SCAN+rVV10 also tried HSE06's lowest. rev-vdW-DF2 relaxed only r²SCAN+rVV10's lowest, or failing that HSE06's. Each of these three functionals has its own lattice, which is held. Forces were brought under 0.025 eV/Å. The charges from −2 to +2 were tried. The screened hybrid is a single point on HSE06's structure. It is r²SCAN with a share of exact exchange that follows the sheet's calculated screening, from 6% at short range to 100% at long range. Spin–orbit coupling is only in the values that name it, which are single points with any moment along the normal. Each listed charge's lowest state in the main cell was tested by our DFT code's search for lower electronic states. A charged cell is corrected to a lone defect by our own form of the dielectric-slab correction (after Komsa and others, Phys. Rev. X 4, 031044), with r²SCAN+rVV10's static polarisabilities and the far atoms' potentials.", "lab_check_and_known_error": "This kind missed its lab check for levels, sites and ionisation energies, and passed it for the type of doping. The levels were measured by tunnelling in Mo and W dichalcogenides on substrates, while these sheets are free, and are themselves uncertain by 0.1 to 0.35 eV. With spin–orbit shifts added, HSE06's one-electron levels missed 21 measured depths by 0.30 eV on average (14% of the gap, against a mark of 10%), mostly by being shallower, and ordered 87% of clearly different pairs rightly. Its charge transition levels missed 12 by 0.29 eV (15%), the screened hybrid's by 0.27 (14%), and both ordered only 55% rightly. HSE06 had the measured type of doping in 24 of 26 cases, and the site, shape or spin in 10 of 14, some of them measured on thicker crystals, and two hosts' ionisation energies missed by 3% on average. Before doubtful measurements were set aside those were 25 of 29, 10 of 15 and, for three hosts, 6%. No formation energy was checked against a measurement. In r²SCAN+rVV10, and mostly in Mo and W dichalcogenides, a cell about twice as large moved formation energies and levels by 0.02 eV on average (under 1% of the mean energy or gap), though a shallow carrier's can move by 0.2. In that functional VASP repeated 49 formation energies to 0.02 eV on average (0.7% of their mean size), and 99 levels to under 0.01 eV (0.3% of the gap). In 59 cases from across this kind, a search with three times the starts found an HSE06 state that was over 0.1 eV lower (4% of a typical gap) at 10 of 195 charges, by up to 0.85 eV, though at none in a Mo or W dichalcogenide.", "definitions": "A defect counts as named while its guests stay near their sites and no other atom leaves its own by most of a bond. Other defects of the same atoms, such as swaps, weren't searched in full. Charge transition levels are thermodynamic, between the lowest shapes and spins found at each charge, and include the weakly screened energy of charging a sheet in vacuum. Of the band gaps, only the screened hybrid's and G₀W₀'s have that energy too, so a level just beyond another method's edge (a negative depth) can be inside a free sheet's gap. The screened hybrid's depths can be a few tenths of an eV too large, as its gap is mostly wider than G₀W₀'s and lacks spin–orbit coupling. A substrate or a dielectric would narrow the gap, and make donors and acceptors shallower. A carrier spreads over the cell if its mean weight on the outer half of the atoms is over 60% of that on all. A charge that is only such a carrier isn't counted, and a method that doesn't hold a charge has no value for its levels. A defect that is positive at mid-gap acts as a donor, and one that is negative as an acceptor, while a neutral one may still be a deep trap. There two charges are given where a level lies within 0.1 eV, and a neutral defect's spread carrier counts as given up. The screening length is 2π times the in-plane polarisability. One-electron levels are Kohn–Sham eigenvalues above that method's valence band, aligned by the far atoms with no charge correction. They're among the ten bands on either side of the last filled one, less those that spread over the cell. Without spin or spin–orbit coupling each holds two electrons. HSE06's solid reservoirs have r²SCAN+rVV10's cells, which are scaled to its own minimum unless they hold layers, chains or molecules. In a limit that is rich in one of the host's elements, the monolayer sets the other's, and no further compound is considered. A method in which the monolayer is unstable against its elements has no such limits. Heights count from the bent sheet, and nearest atoms are in Å from the defect's middle, with z along the normal. Moments are Hirshfeld's. A small v is a vacancy.", "notes": ["In HSE06 and r²SCAN+rVV10 neutral F_Se–v_Se is metastable, since the same atoms are lower as another defect, which is described at the end. No barrier between them was calculated, and no other neutral value is of that form.", "F_Se–v_Se(-1) is counted, in r²SCAN+rVV10 and the runs that start from it, with a net spin of 0 μB and another shape. There: One F lies 0.36 Å inwards and 0.33 Å sideways from a site of Se, with 2 W at 2.12 and 2.18 Å. From it, that site's other neighbours are 1 W at 2.65 Å. A site of Se is empty, and around it W–W is 2.84, 2.92 and 3.20 Å, against 3.30 Å in the perfect sheet. The two sites are 3.30 Å apart, in one plane of atoms. Of the host's atoms, these have drawn together: W–W from 3.30 to 2.84 Å and W–W from 3.30 to 2.92 Å. The sheet bends by 0.2 Å across the cell.", "F_Se–v_Se(-1) has another spin within 0.05 eV in HSE06, so its spin is undecided.", "F_Se–v_Se(-2) is counted, in r²SCAN+rVV10 and the runs that start from it, with another shape. There: One Se lies 0.13 Å beyond the sheet's outer plane of atoms, in a hollow, with 3 W at 2.54 (×2) and 2.56 Å. One F lies 0.09 Å inwards and 0.63 Å sideways from a site of Se, with 1 W at 1.97 Å. From it, that site's other neighbours are 2 W at 3.12 and 3.14 Å. A site of Se is empty, and around it W–W is 2.79, 2.85 and 3.27 Å, against 3.30 Å in the perfect sheet. A site of Se is empty, and around it W–W is 2.81, 2.85 and 3.24 Å, against 3.30 Å in the perfect sheet. Of the host's atoms, these have drawn together: W–W from 3.30 to 2.79 Å, W–W from 3.30 to 2.81 Å and W–W from 3.30 to 2.85 Å (×2). The sheet bends by 0.2 Å across the cell.", "At the charge +2, r²SCAN+rVV10 didn't hold a further hole at the defect."], "host_values": {"lattice_constants_Å": {"HSE06": [3.287], "r²SCAN+rVV10": [3.299], "rev-vdW-DF2": [3.304]}, "bonds_in_HSE06_Å": {"W–Se": [2.52]}, "band_gap_eV": {"HSE06": 2.08, "screened hybrid": 2.58, "r²SCAN+rVV10": 1.7, "rev-vdW-DF2": 1.6, "r²SCAN+rVV10 with spin–orbit coupling": 1.41, "G₀W₀ from r²SCAN, on HSE06's structure": 2.35}, "valence_band_from_the_vacuum_eV": {"HSE06": -5.47, "screened hybrid": -5.77, "r²SCAN+rVV10": -5.34, "rev-vdW-DF2": -5.31, "r²SCAN+rVV10 with spin–orbit coupling": -5.09}, "static_screening_length_in_r²SCAN+rVV10_Å": 44.1, "formation_energy_eV_per_formula_unit": {"HSE06": -1.94, "r²SCAN+rVV10": -1.62, "rev-vdW-DF2": -1.48}}, "formation_energy_when_neutral_eV": {"caution": "Some of these results are doubtful; see the notes after them.", "from F₂ gas and solid Se (P3_121)": {"HSE06": 2.62, "r²SCAN+rVV10": 2.16, "rev-vdW-DF2": 2.1}, "on the two limits": "They are lower bounds, since a guest's own compounds with the host's elements may form first, which can raise them by several eV.", "W-rich, with F from F₂ gas": {"HSE06": 0.67, "r²SCAN+rVV10": 0.54, "rev-vdW-DF2": 0.62}, "Se-rich, with F from F₂ gas": {"HSE06": 2.62, "r²SCAN+rVV10": 2.16, "rev-vdW-DF2": 2.1}, "notes_on_the_results": {"caution": ["At the charge 0 the same atoms were 0.2 eV lower as another defect, in HSE06, which isn't counted."]}}, "energy_to_part_it_into_its_two_neutral_defects_eV": {"HSE06": 0.15, "r²SCAN+rVV10": 0.2, "rev-vdW-DF2": 0.17}, "charge_with_the_Fermi_level_at_mid_gap": {"HSE06": "0", "screened hybrid": "0", "r²SCAN+rVV10": "0", "rev-vdW-DF2": "0"}, "charges_stable_within_the_gap": {"HSE06": [1, 0, -1], "screened hybrid": [1, 0, -1]}, "charge_transition_levels": [{"transition": "(+1/0)", "caution": "Some of these results are doubtful; see the notes after them.", "from_the_vacuum_eV": {"HSE06": -4.7, "screened hybrid": -4.72, "r²SCAN+rVV10": -4.72, "rev-vdW-DF2": -4.72, "r²SCAN+rVV10 with spin–orbit coupling": -4.71}, "above_the_valence_band_eV": {"HSE06": 0.77, "screened hybrid": 1.04, "r²SCAN+rVV10": 0.62, "rev-vdW-DF2": 0.6, "r²SCAN+rVV10 with spin–orbit coupling": 0.38}, "below_the_conduction_band_eV": {"HSE06": 1.3, "screened hybrid": 1.53, "r²SCAN+rVV10": 1.08, "rev-vdW-DF2": 1.0, "r²SCAN+rVV10 with spin–orbit coupling": 1.03}, "notes_on_the_results": {"caution": ["At the charge 0 the same atoms were 0.2 eV lower as another defect, in HSE06, which isn't counted."]}}, {"transition": "(0/-1)", "caution": "Some of these results are doubtful; see the notes after them.", "from_the_vacuum_eV": {"HSE06": -3.81, "screened hybrid": -3.79, "r²SCAN+rVV10": -3.84, "rev-vdW-DF2": -3.97, "r²SCAN+rVV10 with spin–orbit coupling": -3.84}, "above_the_valence_band_eV": {"HSE06": 1.67, "screened hybrid": 1.98, "r²SCAN+rVV10": 1.51, "rev-vdW-DF2": 1.34, "r²SCAN+rVV10 with spin–orbit coupling": 1.24}, "below_the_conduction_band_eV": {"HSE06": 0.41, "screened hybrid": 0.6, "r²SCAN+rVV10": 0.2, "rev-vdW-DF2": 0.25, "r²SCAN+rVV10 with spin–orbit coupling": 0.17}, "notes_on_the_results": {"caution": ["At the charge -1, r²SCAN+rVV10 has another shape or spin than HSE06, and rev-vdW-DF2 starts from that. At the charge 0 the same atoms were 0.2 eV lower as another defect, in HSE06, which isn't counted."]}}, {"transition": "(-1/-2)", "from_the_vacuum_eV": {"HSE06": -2.97, "screened hybrid": -3.0, "r²SCAN+rVV10": -3.1, "rev-vdW-DF2": -3.13, "r²SCAN+rVV10 with spin–orbit coupling": -3.13}, "above_the_valence_band_eV": {"HSE06": 2.5, "screened hybrid": 2.77, "r²SCAN+rVV10": 2.24, "rev-vdW-DF2": 2.18, "r²SCAN+rVV10 with spin–orbit coupling": 1.96}, "below_the_conduction_band_eV": {"HSE06": -0.43, "screened hybrid": -0.19, "r²SCAN+rVV10": -0.54, "rev-vdW-DF2": -0.58, "r²SCAN+rVV10 with spin–orbit coupling": -0.54}, "notes_on_the_results": {"caution": ["At the charge -1, r²SCAN+rVV10 has another shape or spin than HSE06, and rev-vdW-DF2 starts from that. At the charge -2, r²SCAN+rVV10 has another shape or spin than HSE06, and rev-vdW-DF2 starts from that."]}}], "agreement_of_the_methods": "HSE06, r²SCAN+rVV10 and rev-vdW-DF2 agree on the sign of the formation energy from the elements, and span 0.52 eV, or 20% of the largest. HSE06, screened hybrid, r²SCAN+rVV10 and rev-vdW-DF2 agree on its charge at mid-gap. From the vacuum, the 4 functionals' (+1/0) levels span 0.02 eV, or 1% of HSE06's gap. From the vacuum, the 4 functionals' (0/-1) levels span 0.18 eV, or 9% of HSE06's gap. From the vacuum, the 4 functionals' (-1/-2) levels span 0.16 eV, or 8% of HSE06's gap.", "states": [{"charge": 1, "method": "HSE06", "net_spin_μB": 0, "structure": "One F lies 0.54 Å inwards and 0.08 Å sideways from a site of Se, with 3 W at 2.17 and 2.25 (×2) Å. A site of Se is empty, and around it W–W is 3.01, 3.04 and 3.08 Å, against 3.29 Å in the perfect sheet. The two sites are 3.29 Å apart, in one plane of atoms.", "Bader_charges_e": ["F -0.75"], "one_electron_levels_in_the_gap_eV": {"HSE06": ["1.49: empty, 70% on W, 28% on Se", "1.53: empty, 69% on W, 29% on Se", "1.91: empty, 74% on W, 23% on Se", "2.04: empty, 64% on W, 28% on Se, 7% on F"], "r²SCAN+rVV10 with spin–orbit coupling": ["0.78 (×2): empty", "0.97 (×2): empty", "1.20 (×2): empty", "1.25 (×2): empty"]}, "charge_correction_eV": 0.73, "nearest_atoms": ["F 0.80 -1.39 1.01", "W 2.41 -0.52 -0.16", "W 0.83 -3.32 -0.13", "W -0.78 -0.38 -0.24", "W 0.71 2.24 -0.18", "W -2.34 2.27 -0.16", "Se 0.81 -1.47 -1.86", "Se -2.27 -1.30 1.55", "Se 2.27 1.30 1.55", "Se 0.77 4.09 1.55", "Se -3.95 1.40 1.57", "Se -2.39 4.13 1.56", "Se 4.01 -1.44 1.58", "Se -0.76 -4.22 1.60", "Se 2.44 -4.24 1.59", "Se -0.84 1.39 -1.96", "W -2.38 -3.29 -0.07"]}, {"charge": 0, "method": "HSE06", "net_spin_μB": 1, "structure": "One F lies 0.56 Å inwards and 0.09 Å sideways from a site of Se, with 3 W at 2.21 (×2) and 2.26 Å. A site of Se is empty, and around it W–W is 3.02, 3.07 and 3.17 Å, against 3.29 Å in the perfect sheet. The two sites are 3.29 Å apart, in one plane of atoms.", "largest_moments_μB": ["W 0.57", "W 0.37", "W -0.09"], "Bader_charges_e": ["F -0.76"], "one_electron_levels_in_the_gap_eV": {"HSE06": ["0.75: up, filled, 71% on W, 28% on Se", "1.93: up, empty, 68% on W, 30% on Se", "1.85: down, empty, 69% on W, 29% on Se", "2.00: down, empty, 72% on W, 27% on Se"], "r²SCAN+rVV10 with spin–orbit coupling": ["0.59: filled", "1.14: empty", "1.25: empty", "1.30: empty", "1.34: empty"]}, "nearest_atoms": ["F 0.78 -1.40 0.98", "W 2.43 -0.49 -0.18", "W 0.85 -3.31 -0.14", "W -0.83 -0.44 -0.27", "W -2.27 2.26 -0.14", "W 0.75 2.31 -0.21", "Se 0.85 -1.46 -1.88", "Se 2.28 1.33 1.54", "Se -2.28 -1.33 1.56", "Se -3.92 1.39 1.57", "Se -2.35 4.13 1.56", "Se 0.79 4.13 1.55", "Se 4.02 -1.41 1.57", "Se -0.74 -4.21 1.59", "Se 2.45 -4.22 1.59", "Se -0.79 1.38 -1.96", "W -2.38 -3.30 -0.08"], "next_states_found": [{"higher_by_eV": {"HSE06": 0.07}, "net_spin_μB": 1, "structure": "One F lies 0.38 Å inwards and 0.53 Å sideways from a site of Se, with 2 W at 2.09 and 2.15 Å. From it, that site's other neighbours are 1 W at 2.88 Å. A site of Se is empty, and around it W–W is 3.01 and 3.04 (×2) Å, against 3.29 Å in the perfect sheet. The two sites are 3.28 Å apart, in one plane of atoms."}]}, {"charge": -1, "method": "HSE06", "net_spin_μB": 2, "structure": "One F lies 0.38 Å inwards and 0.60 Å sideways from a site of Se, with 2 W at 2.09 and 2.18 Å. From it, that site's other neighbours are 1 W at 2.92 Å. A site of Se is empty, and around it W–W is 2.94, 3.02 and 3.18 Å, against 3.29 Å in the perfect sheet. The two sites are 3.29 Å apart, in one plane of atoms.", "largest_moments_μB": ["W 0.78", "W 0.44", "W 0.26", "W 0.10", "W 0.07", "F 0.06"], "Bader_charges_e": ["F -0.76"], "one_electron_levels_in_the_gap_eV": {"HSE06": ["0.50: up, filled, 65% on W, 27% on Se, 8% on F", "0.91: up, filled, 69% on W, 30% on Se", "2.02: up, empty, 77% on W, 21% on Se", "1.81: down, empty, 67% on W, 31% on Se"], "r²SCAN+rVV10 with spin–orbit coupling": ["0.64 (×2): filled", "1.38 (×2): empty"]}, "charge_correction_eV": 0.75, "nearest_atoms": ["F 0.74 -1.14 1.19", "W -0.76 -0.53 -0.14", "W 2.45 -0.71 -0.09", "W -2.30 1.98 -0.16", "W 0.87 2.01 -0.22", "W 0.92 -3.70 -0.20", "Se 2.40 1.14 1.58", "Se 0.85 -1.70 -1.73", "Se -2.26 -1.57 1.59", "Se -2.32 3.85 1.55", "Se 4.05 -1.69 1.60", "Se 0.86 3.86 1.53", "Se -3.91 1.13 1.60", "Se -0.67 -4.47 1.58", "Se 2.50 -4.52 1.58", "Se -0.74 1.17 -1.94"], "next_states_found": [{"higher_by_eV": {"HSE06": 0.01}, "net_spin_μB": 0, "structure": "One F lies 0.38 Å inwards and 0.60 Å sideways from a site of Se, with 2 W at 2.09 and 2.18 Å. From it, that site's other neighbours are 1 W at 2.92 Å. A site of Se is empty, and around it W–W is 2.94, 3.02 and 3.18 Å, against 3.29 Å in the perfect sheet. The two sites are 3.29 Å apart, in one plane of atoms. Its moments are opposed (a broken-symmetry state), so this isn't a true gap between multiplets."}, {"higher_by_eV": {"HSE06": 0.04}, "net_spin_μB": 0, "structure": "One F lies 0.33 Å inwards and 0.38 Å sideways from a site of Se, with 2 W at 2.11 and 2.17 Å. From it, that site's other neighbours are 1 W at 2.72 Å. A site of Se is empty, and around it W–W is 2.85, 2.92 and 3.19 Å, against 3.29 Å in the perfect sheet. The two sites are 3.29 Å apart, in one plane of atoms. Of the host's atoms, these have drawn together: W–W from 3.29 to 2.85 Å and W–W from 3.29 to 2.92 Å. The sheet bends by 0.2 Å across the cell."}]}, {"charge": -2, "method": "HSE06", "net_spin_μB": 1, "structure": "One F lies 0.38 Å inwards and 0.69 Å sideways from a site of Se, with 2 W at 2.08 and 2.26 Å. From it, that site's other neighbours are 1 W at 2.98 Å. A site of Se is empty, and around it W–W is 2.83, 2.96 and 3.27 Å, against 3.29 Å in the perfect sheet. The two sites are 3.28 Å apart, in one plane of atoms. Of the host's atoms, these have drawn together: W–W from 3.29 to 2.83 Å.", "largest_moments_μB": ["W 0.79", "W 0.06", "W -0.05"], "Bader_charges_e": ["F -0.77"], "one_electron_levels_in_the_gap_eV": {"HSE06": ["0.18: up, filled, 71% on W, 29% on Se", "0.63: up, filled, 66% on W, 27% on Se, 7% on F", "1.11: up, filled, 68% on W, 30% on Se", "0.26: down, filled, 70% on W, 29% on Se", "1.11: down, filled, 68% on W, 30% on Se"], "r²SCAN+rVV10 with spin–orbit coupling": ["0.03: filled", "0.16: filled", "0.25: filled", "0.28: filled", "0.35: filled", "0.46: filled", "0.79: empty"]}, "charge_correction_eV": 3.0, "nearest_atoms": ["F 0.72 -1.09 1.18", "W -0.81 -0.49 -0.09", "W 2.52 -0.72 -0.12", "W -2.31 1.91 -0.17", "W 0.95 1.89 -0.27", "W 0.96 -3.73 -0.19", "Se 2.46 1.09 1.59", "Se 0.86 -1.71 -1.70", "Se -2.26 -1.60 1.62", "Se 0.89 3.76 1.47", "Se -2.31 3.80 1.54", "Se 4.08 -1.73 1.59", "Se -0.64 -4.49 1.59", "Se -3.90 1.08 1.60", "Se 2.53 -4.55 1.59", "Se -0.73 1.15 -1.97"], "next_states_found": [{"higher_by_eV": {"HSE06": 0.01}, "net_spin_μB": 1, "structure": "One Se lies 0.12 Å beyond the sheet's outer plane of atoms, in a hollow, with 3 W at 2.54 (×2) and 2.55 Å. One F lies 0.65 Å sideways from a site of Se, with 1 W at 1.97 Å. From it, that site's other neighbours are 2 W at 3.12 and 3.17 Å. A site of Se is empty, and around it W–W is 2.77, 2.87 and 3.30 Å, against 3.29 Å in the perfect sheet. A site of Se is empty, and around it W–W is 2.79, 2.92 and 3.22 Å, against 3.29 Å in the perfect sheet. Of the host's atoms, these have drawn together: W–W from 3.29 to 2.77 Å, W–W from 3.29 to 2.79 Å, W–W from 3.29 to 2.87 Å and W–W from 3.29 to 2.92 Å. The sheet bends by 0.2 Å across the cell."}]}], "lowest_neutral_shapes_of_the_search": [{"method": "r²SCAN+rVV10, roughly, in the small cell", "above_the_lowest_eV": 0.0, "net_spin_μB": 1, "structure": "One F lies 0.48 Å inwards and 0.05 Å sideways from a site of Se, with 3 W at 2.18, 2.22 and 2.32 Å. A site of Se is empty, and around it W–W is 2.97, 3.03 and 3.24 Å, against 3.30 Å in the perfect sheet. The two sites are 3.30 Å apart, in one plane of atoms."}, {"method": "r²SCAN+rVV10, roughly, in the small cell", "above_the_lowest_eV": 0.1, "net_spin_μB": 1, "structure": "One F lies 0.36 Å inwards and 0.54 Å sideways from a site of Se, with 2 W at 2.10 and 2.16 Å. From it, that site's other neighbours are 1 W at 2.91 Å. A site of Se is empty, and around it W–W is 3.01 and 3.04 (×2) Å, against 3.30 Å in the perfect sheet. The two sites are 3.30 Å apart, in one plane of atoms."}, {"method": "r²SCAN+rVV10, roughly, in the small cell", "above_the_lowest_eV": 1.09, "net_spin_μB": 1, "structure": "One Se lies 0.16 Å beyond the sheet's outer plane of atoms, in a hollow, with 3 W at 2.53 and 2.58 (×2) Å. One F lies 0.19 Å inwards and 0.61 Å sideways from a site of Se, with 1 W at 1.96 Å. From it, that site's other neighbours are 2 W at 2.94 and 3.05 Å. A site of Se is empty, and around it W–W is 2.81, 2.90 and 3.09 Å, against 3.30 Å in the perfect sheet. A site of Se is empty, and around it W–W is 2.81, 3.01 and 3.35 Å, against 3.30 Å in the perfect sheet. Of the host's atoms, these have drawn together: W–W from 3.30 to 2.81 Å (×2) and W–W from 3.30 to 2.90 Å."}], "the_same_neutral_atoms_as_another_defect": {"lower_by_eV": {"HSE06": 0.18, "r²SCAN+rVV10": 0.16}, "method": "HSE06", "net_spin_μB": 1, "structure": "One F lies 0.40 Å inwards and 0.27 Å sideways from a site of Se, with 2 W at 2.15 Å. From it, that site's other neighbours are 1 W at 2.74 Å. A site of Se is empty, and around it W–W is 2.90, 3.01 and 3.09 Å, against 3.29 Å in the perfect sheet. The two sites are 4.67 Å apart. Of the host's atoms, these have drawn together: W–W from 3.29 to 2.90 Å."}, "run_times": ["r²SCAN+rVV10 single point in our DFT code (48 atoms): 18 s on 4 vCPUs (AMD EPYC).", "r²SCAN+rVV10 rough relaxations of the search, up to eight in turn, in our DFT code, 17 runs (47 atoms): 108 to 4,590 s each on 4 vCPUs (AMD EPYC, AMD EPYC 9755, Intel Xeon).", "relaxations with a learned potential, and not DFT (47 atoms): 9 s on one shared H100.", "relaxations with the learned potential PET-MAD, and not DFT (47 atoms): 87 s on 16 vCPUs (Intel Xeon).", "r²SCAN+rVV10 single point in our DFT code, 6 runs (107 to 108 atoms): 42 to 219 s each on 16 vCPUs (AMD EPYC, AMD EPYC 9755, Intel Xeon).", "r²SCAN+rVV10 relaxation in our DFT code, 13 runs (107 atoms): 120 to 599 s each on 16 vCPUs (AMD EPYC, Intel Xeon).", "HSE06 single point in our DFT code (108 atoms): 17 s on one H200.", "HSE06 relaxation in our DFT code, 11 runs (107 atoms): 14 to 105 s each on one H100.", "r²SCAN+rVV10 search for a lower electronic state in our DFT code, 7 runs (107 atoms): 391 to 1,152 s each on 16 vCPUs (AMD EPYC, Intel Xeon).", "HSE06 search for a lower electronic state in our DFT code, 8 runs (107 atoms): 56 to 84 s each on one H100.", "screened hybrid single point in our DFT code (108 atoms): 36 s on one H200.", "screened hybrid single point with a search for a lower electronic state in our DFT code, 4 runs (107 atoms): 56 to 156 s each on one H100.", "rev-vdW-DF2 single point in our DFT code (108 atoms): 42 s on 16 vCPUs (AMD EPYC).", "rev-vdW-DF2 relaxation with a search for a lower electronic state in our DFT code, 4 runs (107 atoms): 135 to 499 s each on 16 vCPUs (AMD EPYC, AMD EPYC 9755, Intel Xeon).", "r²SCAN+rVV10 spin–orbit single point in our DFT code (108 atoms): 15 s on one H200.", "r²SCAN+rVV10 spin–orbit single point with a search for a lower electronic state in our DFT code, 4 runs (107 atoms): 22 to 56 s each on one H100."]}